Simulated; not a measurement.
{"formula": "Sc4Rh2AuIn", "space_group": "R-3m", "property": "electric field gradients and quadrupole couplings", "method": {"name": "r²SCAN", "program": "dft", "known_error": "These runs use's own PAW data, which differ from the ground state's."}, "notes": ["The gradients are for atoms at rest. Vzz is the tensor's principal value of largest size. A coupling is the size of eQVzz/h, for the isotope's tabulated quadrupole moment Q (Stone, IAEA, INDC(NDS)-0833, 2021). A site's number counts its element's sites in the structure's order.", "Spin–orbit coupling is left out, which can move the gradients at and beside Au and In. In our tests it moved some heavy elements' by next to nothing, and Bi's in Bi₂Se₃ by over half."], "caution": "Some of these results are doubtful; see the notes after them.", "values": {"sites": {"Sc1": {"Vzz_1e21_V_per_m2": -0.31, "asymmetry": 0.0, "isotope": "45Sc", "quadrupole_coupling_size_MHz": 1.65, "highest_NQR_line_MHz": 0.354}, "Sc2": {"Vzz_1e21_V_per_m2": 0.25, "asymmetry": 0.0, "isotope": "45Sc", "quadrupole_coupling_size_MHz": 1.35, "highest_NQR_line_MHz": 0.289}, "Rh": {"Vzz_1e21_V_per_m2": 0.75, "asymmetry": 0.0}, "Au": {"Vzz_1e21_V_per_m2": 3.57, "asymmetry": 0.0, "Vzz_axis": "along c (towards a neighbouring Sc)", "isotope": "197Au", "quadrupole_coupling_size_MHz": 47.3, "highest_NQR_line_MHz": 23.6}, "In": {"Vzz_1e21_V_per_m2": -2.51, "asymmetry": 0.0, "isotope": "115In", "quadrupole_coupling_size_MHz": 46.8, "highest_NQR_line_MHz": 7.79}}}, "structure": {"cell": {"a": 4.731, "c": 23.148}, "sites": [["Sc", "6c", 0, 0, 0.121], ["Sc", "6c", 0, 0, 0.3714], ["Rh", "6c", 0, 0, 0.2456], ["Au", "3a", 0, 0, 0], ["In", "3b", 0, 0, 0.5]], "relaxed_in": "r²SCAN", "starting_structure": "a calculated one from the Alexandria database"}, "ground_state": {"method": "r²SCAN", "program": "dft", "energy_above_hull_meV_per_atom": 101, "magnetic_order": "none"}, "notes_on_the_results": {"notes": ["By Löwdin's projections in the DFT code, Au's d orbitals hold 9.56 electrons, and dxy + dx²−y² − (dxz + dyz)/2 − dz² is 0.00, with z along the axis of Vzz. These counts move charge from anions to cations, so they compare only between sites with like neighbours, and to about 0.03 electron. A positive imbalance makes Vzz more positive, but uneven p orbitals, which aren't counted, often outweigh it.", "The gradient at Au is less sure than the known error says. Those of linear gold(I) were 11 to 38% too small, and those of square-planar gold(III) up to 1.9 mm/s off, most of all where the measured one is near zero.", "At Sc1, Sc2, Rh and In, a coarser mesh of k-points may change the gradient by up to a quarter, or by 0.04 × 10²¹ V/m² where it is small."]}, "run_times": {"this_property": ["r²SCAN single point with electric field gradients (8 atoms, 2,916 k-points): 1.9 min on 4 vCPUs (Intel Xeon).", "r²SCAN single point with electric field gradients on a coarser k-mesh as a check (8 atoms, 1,372 k-points): 80 s on 4 vCPUs (Intel Xeon).", "r²SCAN single point (8 atoms, 784 k-points): 44 s on 4 vCPUs (Intel Xeon).", "Together these used 16 vCPU-minutes."]}}